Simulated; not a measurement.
{"formula": "Cu2Ge3Te4", "space_group": "C2/m", "property": "spin–orbit splittings at the band edges", "method": {"name": "r²SCAN with spin–orbit coupling", "program": "dft", "known_error": "In our tests on 11 semiconductors with no atom heavier than tellurium, r²SCAN's split-off energies were typically 5% under the measured ones (in Carrier and Wei, arXiv:cond-mat/0403409), while its gaps are usually too narrow, and its spin splittings have had only one test against measurement (Sakano et al., arXiv:1205.3005)."}, "notes": ["The bands, and so the gap, were made self-consistent with spin–orbit coupling, with no atom moved.", "The crystal has an inversion, which with time reversal keeps every level twofold, so no band's spins are split.", "Coordinates of k are in the reciprocal axes of the conventional cell.", "The remaining notes are on the crystal's structure and ground state.", "r²SCAN+rVV10 puts Cu's and Ag's filled d levels too high, so such a compound's gap is typically 0.6 to 1.1 eV too narrow, and can close."], "structure": {"cell": {"a": 13.747, "b": 4.232, "c": 9.433, "beta": 127.75}, "sites": [["Cu", "4i", 0.3038, 0, 0.5918], ["Ge", "2a", 0, 0, 0], ["Ge", "4i", 0.3741, 0, 0.2357], ["Te", "4i", 0.0662, 0, 0.36], ["Te", "4i", 0.3167, 0, 0.8966]], "relaxed_in": "r²SCAN+rVV10", "starting_structure": "a calculated one from the Alexandria database"}, "values": {"r²SCAN_gap_without_the_coupling_eV": 0.26, "r²SCAN_gap_with_the_coupling_eV": 0.25, "valence_top_at": "near k = (0, 0.16, 0)", "conduction_bottom_at": "zone-boundary point k = (0.5, 0.5, 0)", "valence_spin_splitting_meV": 0, "valence_spin_splitting_coefficient_α_eV_Å": 0, "conduction_spin_splitting_meV": 0, "conduction_spin_splitting_coefficient_α_eV_Å": 0}, "ground_state": {"method": "r²SCAN+rVV10", "program": "dft", "energy_above_hull_meV_per_atom": 125, "magnetic_order": "none"}, "notes_on_the_results": {"notes": ["Without the coupling, neither edge is a threefold level that lies clear of the other bands, so no split-off energy is given."]}, "run_times": {"this_property": ["r²SCAN single point, 2 runs (9 atoms): 10 s (48 k-points) and 18 s (200 k-points) on 4 vCPUs (AMD EPYC).", "r²SCAN single point with band energies, 2 runs (9 atoms, 120 k-points): 8 s (bands at 104 k-points) and 14 s (bands at 170 k-points) on 16 vCPUs (AMD EPYC).", "r²SCAN single point with band energies, 3 runs (9 atoms, 120 k-points): from 15 s to 18 s (both of those: bands at 45 k-points) on 4 vCPUs (AMD EPYC), summing to 48 s.", "r²SCAN+SOC single point with band energies (9 atoms, 81 k-points, with a search for the band edges over many further k-points): 26 s on 16 vCPUs (AMD EPYC).", "Together these used 18 vCPU-minutes."]}}